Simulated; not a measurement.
{"formula": "K2MoF6", "space_group": "P-3m1", "property": "effective masses", "method": {"name": "r²SCAN+U without spin–orbit coupling or phonons, as the bare bands' conductivity masses, averaged over each edge's carriers at 300 K", "program": "The DFT code and BoltzTraP2 26.3.1"}, "notes": ["A carrier's mass is the harmonic mean over directions.", "The distance to the next band is the least at one k-point, among the states within 0.1 eV of the edge.", "A density-of-states mass is that of one band with both spins which would hold as many carriers.", "The moments are held in their order, which a real crystal may have lost at 300 K. Another order, even of nearly the same energy, can halve or double a heavy mass.", "These masses can depend strongly on the U, and with the same U two codes differed by a quarter in one of our tests. Real carriers in such a crystal may hop as small polarons, which are left out.", "The remaining notes are on the crystal's structure and ground state.", "The gap in r²SCAN+U may be too narrow, but a U on Mo or W can also open a gap in a crystal that is really a metal.", "r²SCAN+U can choose the wrong magnetic order, or give one to a crystal that really has none."], "caution": "Some of these results are doubtful; see the notes after them.", "values": {"electron_mass_mₑ": 10, "electron_masses_by_direction_mₑ": {"in the ab plane": 13, "along c": 7.3}, "electron_density_of_states_mass_mₑ": 5.1, "effective_density_of_conduction_states_at_300_K_per_cm3": 2.9e+20, "conduction_bottom_at": "Γ", "distance_to_the_next_conduction_band_of_its_spin_eV": 3.51, "distance_to_the_conduction_bottom_of_the_other_spin_eV": 1.04, "hole_mass_mₑ": 9.9, "hole_masses_by_direction_mₑ": {"in the ab plane": 8.6, "along c": 14}, "hole_density_of_states_mass_mₑ": 9.2, "effective_density_of_valence_states_at_300_K_per_cm3": 7e+20, "valence_top_at": "M", "distance_to_the_next_valence_band_of_its_spin_eV": 0.0, "distance_to_the_valence_top_of_the_other_spin_eV": 2.98}, "structure": {"cell": {"a": 5.803, "c": 4.653}, "sites": [["K", "2d", "1/3", "2/3", 0.3002], ["Mo", "1a", 0, 0, 0], ["F", "6i", 0.1621, 0.8379, 0.7641]], "relaxed_in": "r²SCAN+U (U = 2.7 eV on Mo)", "starting_structure": "a calculated one, made by putting other elements into a structure from the Materials Project or the Crystallography Open Database and relaxing it with the learned potential PET-OMat"}, "ground_state": {"method": "r²SCAN+U", "program": "dft", "energy_above_hull_meV_per_atom": 0, "magnetic_order": "ferromagnetic", "kind_of_order_is_decided_in_this_method": false}, "notes_on_the_results": {"notes": ["The remaining notes are on the crystal's structure and ground state.", "The magnetic order is undecided, since the lowest states are too close to rank with confidence.", "The gap depends on the order: in r²SCAN+U and on the same k-points, another state, with opposed spins and no net moment, has a gap that is 0.08 eV wider."], "on_the_method": {"known_error": "We have no test on magnets or on bands as narrow as its electrons' and holes', whose masses depend strongly on the functional and the U, and whose real carriers often hop as small polarons."}}, "run_times": {"this_property": ["r²SCAN+U single point with band energies, 4 runs (9 atoms, 384 k-points, spin-polarised): from 7 s (bands at 320 k-points) to 12 s (bands at 98 k-points) on 16 vCPUs, summing to 37 s.", "BoltzTraP2, band interpolation and Boltzmann transport (9 atoms, 3 bands, 111 irreducible k-points): 3 s on 4 vCPUs (AMD EPYC).", "Together these used 10 vCPU-minutes."]}}